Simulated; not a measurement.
{"formula": "InF3", "space_group": "R-3c", "property": "the gap and the moments in a hybrid functional", "method": {"name": "a hybrid functional, starting from the crystal as relaxed in r²SCAN", "program": "dft", "settings": {"hybrid": "PBE0"}, "run_in": "PBE0", "as_run": ["The DFT code calculated the crystal as relaxed in r²SCAN, with no atom moved, in PBE0, which has 25% exact exchange at every range, with the rest of exchange and correlation from PBE."], "in_general": "Bands and any moments are made self-consistent in the hybrid from the ground state's magnetic order, with atoms held and without spin–orbit coupling. The less a crystal screens, the more exact exchange it needs. In our tests against 125 nonmagnetic solids' measured gaps, HSE06 was mostly nearer where PBE0 gave under 5 eV, which averaged 0.5 too wide. PBE0 was nearer above. Beyond 6.5 eV both fell short. The DFT code gives the levels and the moments, and our own scripts find the band edges among them."}, "notes": ["The DFT code calculated the crystal as relaxed in r²SCAN, with no atom moved, in PBE0, which has 25% exact exchange at every range, with the rest of exchange and correlation from PBE."], "structure": {"cell": {"a": 5.296, "c": 14.602}, "sites": [["In", "6b", 0, 0, 0], ["F", "18e", 0.3671, 0, 0.25]], "relaxed_in": "r²SCAN", "starting_structure": "a measured one from the Crystallography Open Database"}, "values": {"band_gap_by_PBE0_in_eV": 7.21}, "notes_on_the_results": {"notes": ["Band gap (PBE0): 7.21 eV, indirect, from the zone-boundary point k = (0, 0.5, 1) to Γ. The least direct gap is 7.23 eV, at Γ. r²SCAN's own gap is 5.13 eV, and its least direct gap is 5.18 eV. Here k is in the reciprocal axes of the conventional cell."]}, "run_times": {"this_calculation": ["PBE0 single point with band energies (8 atoms, 50 k-points, bands at 3 k-points): 30 s on 16 vCPUs (Intel Xeon)."]}}